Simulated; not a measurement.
{"formula": "La2IrAuC", "space_group": "P4/mmm", "property": "plasma frequency and Fermi velocity", "method": {"name": "r²SCAN", "program": "The DFT code and BoltzTraP2 26.3.1", "known_error": "In our tests on 28 metals, its plasma frequencies missed the measured ones by 13% in the median and were mostly too high, most of all in the magnets Fe and FeSn, at 1.7 and 2.6 times the measured."}, "notes": ["BoltzTraP2 interpolated the bands from 441 irreducible k-points. The sums over the Fermi surface are at 300 K, without spin–orbit coupling. The plasma frequency is Drude's, unscreened. All electrons are taken to have one mean free path λ, which isn't calculated. Correlations that make electrons heavier are left out."], "structure": {"cell": {"a": 5.382, "c": 3.853}, "sites": [["La", "2e", 0, 0.5, 0.5], ["Ir", "1a", 0, 0, 0], ["Au", "1c", 0.5, 0.5, 0], ["C", "1b", 0, 0, 0.5]], "relaxed_in": "r²SCAN", "starting_structure": "a calculated one from the Alexandria database"}, "values": {"plasma_frequency_eV": 4.5, "rms_fermi_velocity_1e5_m_per_s": 6.46, "resistivity_times_mean_free_path_1e-16_ohm_m2": 16.5, "lowest_plasma_frequency_eV": 4.29, "highest_plasma_frequency_eV": 4.88, "resistivity_times_mean_free_path_along_best_axis_1e-16_ohm_m2": 14.5, "resistivity_times_mean_free_path_along_worst_axis_1e-16_ohm_m2": 17.8}, "ground_state": {"method": "r²SCAN", "program": "dft", "energy_above_hull_meV_per_atom": 0, "magnetic_order": "none"}, "notes_on_the_results": {"notes": ["The plasma frequency is 4.29 eV in the ab plane and 4.88 along c, with a root mean square of 4.50. On their own k-mesh, these sums have 0.41 states per eV and atom at the Fermi level.", "The resistivity times λ is 17.8 × 10⁻¹⁶ Ω m² in the ab plane and 14.5 along c, with a harmonic mean of 16.5."]}, "run_times": {"this_property": ["r²SCAN single point with band energies, 4 runs (5 atoms, 350 k-points): from 17 s (bands at 80 k-points) to 32 s (bands at 320 k-points) on 4 vCPUs (AMD EPYC), summing to 86 s.", "r²SCAN single point with band energies (5 atoms, 350 k-points, bands at 441 k-points): 9 s on 16 vCPUs (AMD EPYC).", "BoltzTraP2, band interpolation and Boltzmann transport, 3 runs (5 atoms, 4 bands): from 8 s (180 irreducible k-points) to 9 s (80 irreducible k-points) on 4 vCPUs (AMD EPYC), summing to 25 s.", "Together these used 9.8 vCPU-minutes."]}}